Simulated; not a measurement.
{"step": "MoOBr* → MoO* + Br*", "face": "tetragonal MoSi₂(112)", "about": "Part of a network of reactions for the thermal atomic layer deposition of MoSi2 on itself. The slab was cut from the crystal at rev-vdW-DF2's lattice (a = 3.215, c = 7.867 Å), and is 8.3 Å thick, with its lowest 57% of atoms held and Si outermost. In rev-vdW-DF2 it had the lowest surface energy of 19 endings of 9 low-index faces that aren't polar, each in its smallest cell, at chemical potentials midway between those of the film's equilibria with its two neighbouring solids. In rev-vdW-DF2's tests of this slab with Cl, CO and an adatom, a finer k-mesh than the energies' moved an energy of adsorption by up to 0.02 eV (1.8%), a wider cell (where the site was the same) by 0.03 eV (2.3%), and more held layers by 0.09 eV (7.4%), where the percentages are of those energies' mean size. Its outer atoms shift off their symmetric places, in patterns that lie within 0.02 eV a cell of one another. The film is taken to be this form of the crystal, though it may grow in another, or be amorphous.", "method": "Plane-wave PAW DFT in our DFT code. rev-vdW-DF2 made the structures and vibrations, from starts that learned potentials proposed, and r²SCAN+rVV10, optB88-vdW and RPBE are single points on those structures. optB88-vdW is close kin to rev-vdW-DF2, so their agreement shows little, and RPBE has no dispersion, so it binds large fragments too weakly. A star marks what is adsorbed. Each fragment is alone in its cell on a clean face, where a film that grows is crowded and rough. Energies are electronic, with no zero-point energy unless they say so. The slab is Mo24Si60, with its lowest 48 atoms held, in a cell of 1.24 nm² by 25 Å, with a dipole correction. Its k-mesh is 2×2 shifted for structures and 3×3 for energies, which are extrapolated from a Gaussian smearing of 0.2 eV. Each energy had a search for lower electronic states. rev-vdW-DF2's also tested for a magnet, and the other methods have spin only where it found one. Wavenumbers are with the slab held still, so by the reduced mass the stretch of a bond to one of its atoms is too low, by up to about half where that atom is much the lighter. Reactants and products are each at their lowest found, and apart, from runs that aren't among those timed here. Atoms count as bonded within 1.22 times the sum of their covalent radii plus 0.1 Å, and hollows of different stacking aren't told apart.", "search": "The learned potential PET-MAD began 18 scans and 40 guesses with the bonds half made, and refined the lowest, which it also tried at 24 other places. Another learned potential climbed from 32 copies of the lowest tops. DFT tried 3 of the lowest paths, and a lower one may exist. Moves between sites and conformers are taken to be faster than the step. One calculator jumped between all these structures, which is the likely cause of any warning on its trajectory's energy.", "known_errors": ["Against 15 barriers of small molecules on Ru, Rh, Ir and NiAl, derived from measurements (three are those of functionals that match molecular beams, one of them RPBE), the mean absolute error was 0.41 eV (46% of the mean size) in rev-vdW-DF2, 0.50 (55%) in r²SCAN+rVV10, 0.35 (39%) in optB88-vdW and 0.16 (18%) in RPBE. On average rev-vdW-DF2 put the 7 from the gas 0.56 eV (77%) too low, the 5 splittings on the surface 0.29 eV (31%) too low and the 3 recombinations 0.28 eV (22%) too high. In rev-vdW-DF2, 29 differences between them of over 0.2 eV (0.87 on average) were 58% off, and 86% had the right sign. So rev-vdW-DF2 missed our pass mark (0.2 eV and 25%, with differences under 50% off and 85% right in sign). RPBE met it. Trends between faces are barely tested. No measured case had a halogen, a precursor or a large ligand, or was on Mo or a silicide.", "In all 26 whole reactions that were checked against tabulated enthalpies (of metal halides, carbonyls and RuO₄), all four methods put the way from the gaseous precursor to the film too far uphill, by a mean 1.6 to 1.9 eV a molecule (47% to 57% of the mean size). Their spread doesn't show this error, and how it's shared among the steps is unknown.", "A random 162 steps were searched again on PET-MAD alone, about three times as hard and from another seed. In rev-vdW-DF2 its top was over 0.1 eV lower (about 14% of a typical barrier) in 24, and that much higher in 11. Only 10 of the lower ones were converged saddles that lead to the products, and those were at most 0.5 eV lower.", "As a test of the program alone, VASP made r²SCAN+rVV10 single points on the same structures for 1099 steps of smaller fragments without spin. Its barriers differed from our DFT code's by a mean 0.004 eV (0.6% of their mean size), and by at most 0.03."], "outcome": "The top is a saddle that was converged on DFT's forces, with a negative curvature along its mode. DFT relaxations from its two sides gave the structures before and after it. Those could stop at 0.05 eV/Å, so either may be a shelf and no true minimum.", "top_above_the_reactants_eV": {"rev-vdW-DF2": 0.59, "r²SCAN+rVV10": 0.63, "optB88-vdW": 0.6, "RPBE": 0.55, "range": "0.08 eV, 14% of their mean size (0.04 eV without RPBE)"}, "reaction_energy_eV": {"rev-vdW-DF2": 0.2, "r²SCAN+rVV10": 0.23, "optB88-vdW": 0.22, "RPBE": 0.08, "range": "0.15 eV, 82% of their mean size (0.03 eV without RPBE)", "signs": "agree"}, "rates": {"about": "By transition-state theory, at kT/h over the highest in free energy of the top and the two sides, with no tunnelling, diffusion or count of equivalent paths. Where two fragments meet, a constant is per site, and is to be multiplied by both coverages. The adsorbate's atoms vibrate harmonically on a rigid slab, with imaginary modes and those under 50 cm⁻¹ raised to that, which understates the entropy of what is loosely bound.", "°C": [200, 300, 400], "forward": {"rev-vdW-DF2_zero_point_change_to_the_top_eV": -0.02, "rev-vdW-DF2_prefactor_over_the_top_at_300_°C_per_s": "2.8e+12", "log10_rate_constant_per_s": {"rev-vdW-DF2": [6.3, 7.4, 8.1], "r²SCAN+rVV10": [5.9, 7.0, 7.9], "optB88-vdW": [6.2, 7.3, 8.1], "RPBE": [6.7, 7.7, 8.5], "range": [0.8, 0.7, 0.6], "range_without_RPBE": [0.4, 0.4, 0.2]}}, "backward": {"rev-vdW-DF2_zero_point_change_to_the_top_eV": -0.01, "rev-vdW-DF2_prefactor_over_the_top_at_300_°C_per_s": "3.0e+12", "log10_rate_constant_per_s": {"rev-vdW-DF2": [8.4, 9.1, 9.6], "r²SCAN+rVV10": [8.3, 9.0, 9.6], "optB88-vdW": [8.5, 9.2, 9.7], "RPBE": [7.6, 8.5, 9.1], "range": [0.9, 0.7, 0.6], "range_without_RPBE": [0.2, 0.2, 0.1]}}}, "in_rev-vdW-DF2": {"apart": {"MoOBr*": "Mo to 2 Mo and 5 Si; O to 1 Si", "MoO*": "Mo to 2 Mo and 5 Si; O to 1 Si", "Br*": "Br to 1 Si"}, "along_the_path": {"before": {"eV_against_the_top_on_the_structures_mesh": -0.57, "parting_Mo1–Br2_Å": 2.46, "bonded": "Mo to 2 Mo and 5 Si; O to 1 Si"}, "top": {"eV_against_the_top_on_the_structures_mesh": 0.0, "parting_Mo1–Br2_Å": 3.22, "bonded": "Mo to 2 Mo and 5 Si; Br to 1 Si; O to 1 Si"}, "after": {"eV_against_the_top_on_the_structures_mesh": -0.33, "parting_Mo1–Br2_Å": 4.65, "bonded": "Mo to 2 Mo and 5 Si; Br to 1 Si; O to 1 Si"}}, "at_the_top": {"bonds_to_the_slab_Å": {"Mo1–Si(s)": [2.51, 2.52, 2.53, 2.62, 2.77], "Mo1–Mo(s)": [3.17, 3.23], "Br2–Si(s)": [2.53], "O3–Si(s)": [1.69]}, "own_bonds_Å": {"Mo1–O3": 1.97}, "bader_charge_e": -1.2, "bader_charges_e": {"Mo1": 0.66, "Br2": -0.53, "O3": -1.32}, "work_function_eV": {"clean": 4.58, "with_it": 4.93}, "d_band_centre_of_the_bonded_atoms_when_clean_eV": -0.28, "moment_of_the_cell_μB": 0.48, "largest_move_of_a_slab_atom_Å": 0.17, "wavenumbers_cm-1": "75i 47 102 132 160 182 217 470 584", "structure_Å": "Mo1 0.00 0.00 0.76; Br2 0.58 2.74 2.35; O3 0.67 -1.67 1.55; Si(s) -0.04 -0.02 -1.77; Mo(s) -0.82 2.42 -1.21; Mo(s) 2.38 -0.79 -1.17; Si(s) -1.63 -1.63 -0.48; Si(s) 1.54 1.56 -0.45; Si(s) -2.29 0.78 0.06; Si(s) 0.96 -2.51 0.12; Si(s) 0.93 3.88 0.12"}}, "run_times": ["a search for a fragment's poses with the learned potential PET-MAD (87 atoms): 553 s on 16 vCPUs (AMD EPYC).", "a search for a step's saddles with the learned potential PET-MAD (87 atoms): 1,049 s on 16 vCPUs (AMD EPYC).", "rev-vdW-DF2 search for a saddle and its ends in our DFT code, with the learned potential PET-MAD choosing the steps, 2 runs (87 atoms): 665 to 911 s each on 16 vCPUs (AMD EPYC).", "rev-vdW-DF2 relaxation of a slab in our DFT code (84 atoms): 23 s on 16 vCPUs (AMD EPYC).", "rev-vdW-DF2 single point on a slab in our DFT code, with a search for lower electronic states, 3 runs (84 to 87 atoms): 16 to 308 s each on 16 vCPUs (AMD EPYC).", "r²SCAN+rVV10 single point on a slab in our DFT code, with a search for lower electronic states, 2 runs (84 to 87 atoms): 92 to 345 s each on 16 vCPUs (AMD EPYC).", "optB88-vdW single point on a slab in our DFT code, with a search for lower electronic states, 2 runs (84 to 87 atoms): 29 to 241 s each on 16 vCPUs (AMD EPYC).", "RPBE single point on a slab in our DFT code, with a search for lower electronic states, 2 runs (84 to 87 atoms): 41 to 173 s each on 16 vCPUs (AMD EPYC).", "searches for saddles and their ends with a learned potential, and not DFT (87 atoms): 12 s on one shared H100.", "rev-vdW-DF2 force constants of an adsorbate by finite differences in our DFT code (87 atoms): 282 s on 16 vCPUs (AMD EPYC)."]}